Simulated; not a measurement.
{"formula": "Na2PaSnTe4", "space_group": "P2/m", "property": "refractive index and optical absorption", "method": {"name": "r²SCAN+rVV10 by independent particles, moved to HSE06's gap, without excitons, local fields, phonons or spin–orbit coupling", "program": "dft", "known_error": "In our test on PbTe, whose gap spin–orbit coupling nearly closes, this method falsely made it a solar cell of 28% efficiency."}, "notes": ["Spin–orbit coupling, which is left out, splits a partly filled f shell, and may change the gap and this spectrum markedly.", "The onsets share the error of HSE06's gap. We have no test on such magnets, and in our tests on four magnetic dioxides of actinides HSE06 missed the measured gap by 0.3 eV on average.", "Coordinates of k are in the reciprocal axes of the conventional cell.", "The remaining notes are on the crystal's structure and ground state.", "Few compounds of Pa have been made, so a missing competing phase is likelier than usual.", "A partly filled 5f shell has several states in r²SCAN, and a calculation can end in one that is up to 0.1 eV per atom above the lowest, with another gap and another ranking of the magnetic orders. In our tests, r²SCAN's volumes for metals with moments on uranium, plutonium or americium ran from 6% too small to 15% too large.", "The ground state's moments on protactinium are the spins alone, without the orbital moments that spin–orbit coupling brings. The real moments on protactinium, and their order, may be quite different, and in many such metals they vanish.", "r²SCAN+rVV10 can choose the wrong magnetic order, or give one to a crystal that really has none."], "caution": "Some of these results are doubtful; see the notes after them.", "structure": {"cell": {"a": 7.722, "b": 4.443, "c": 7.911, "beta": 108.65}, "sites": [["Na", "1a", 0, 0, 0], ["Na", "1f", 0, 0.5, 0.5], ["Pa", "1e", 0.5, 0.5, 0], ["Sn", "1g", 0.5, 0, 0.5], ["Te", "2m", 0.2623, 0, 0.7574], ["Te", "2n", 0.2639, 0.5, 0.2444]], "relaxed_in": "r²SCAN+rVV10", "starting_structure": "a calculated one from the Alexandria database"}, "values": {"refractive_index_at_long_wavelengths": 3.16, "electronic_permittivity": 10.0, "refractive_index_at_589_nm": 2.9, "refractive_index_at_589_nm_by_polarisation": {"along b": 2.38, "perpendicular to the bc plane": 2.81, "along c": 3.43}, "birefringence_at_long_wavelengths": 1.145, "birefringence_at_589_nm": 1.049, "abbe_number": null, "onset_of_direct_absorption_at_1_per_μm_eV": 1.17, "onset_above_band_gap_eV": 0.15, "onset_of_direct_absorption_at_10_per_μm_eV": 1.18, "direct_absorption_at_589_nm_per_μm": 0.76, "efficiency_of_an_ideal_solar_cell_0.5_μm_thick_by_direct_absorption_percent": 24.6}, "ground_state": {"method": "r²SCAN+rVV10", "program": "dft", "energy_above_hull_meV_per_atom": 27, "magnetic_order": "ferromagnetic", "kind_of_order_is_decided_in_this_method": false}, "notes_on_the_results": {"notes": ["Spin–orbit coupling takes much of r²SCAN+rVV10's gap, so this spectrum, which lacks it, may be far from the real one.", "Every transition is moved up by 1.02 eV, which makes the least direct gap 1.17 eV, as in HSE06. The band gap in HSE06 is 1.02 eV, and without phonons nothing is absorbed between the two.", "The transition across r²SCAN+rVV10's least direct gap, at the zone-boundary point k = (0.5, 0, −0.5), is weak: its Kane energy 2|p|²/m is 0.64 eV, as a mean over polarisations. The first transition at that point whose mean Kane energy is 1 eV or more lies 2.24 eV higher. But absorption is strong just above that gap, so the transition across the least direct gap doesn't describe the edge.", "Some polarisation reaches 1 per μm at 1.17 eV, and at 2.39 eV all of them do, a spread of 1.21 eV. The first polarisation lies along b and the last at 4° from a, 90° apart. In between, the strongest absorption falls back to 1.2 per μm, at 2.14 eV.", "Up to 8 eV, the mean ε₂, smoothed by 0.1 eV, has peaks of 10 at 1.3 eV, 15 at 3.7 eV and 12 at 4.7 eV.", "Light of 589 nm lies above the direct gap, so the index there is the real part of a complex one, which we haven't tested and which can change fast with the wavelength. The mean index rises by 0.6754 from 656 to 486 nm, for an Abbe number of 2.8, which doesn't count, since the crystal absorbs at or near those wavelengths.", "Sunlight (AM1.5G) offers 47.2 mA/cm² above the band gap of 1.02 eV, of which a film 500 nm thick on a mirror, with no reflection at its front, absorbs 37.1 by direct transitions. With only the radiative loss of a perfect absorber with that gap, a film's efficiency would be 24.6%. That is as uncertain as the absorption near the edge.", "The shift exceeds the gap that it corrects, so the strength of the absorption near the edge is uncertain. Where that absorption is strong, the index is uncertain too, even at long wavelengths. In a magnet one shift for all transitions is crude, and those within an ion's own shell, which colour many such crystals, are missing. With Pa, spin–orbit coupling could lower the edge by anything from almost nothing to about 1.2 eV, and no value from this spectrum is corrected for that. If p, d or f levels of Pa and Te form a band edge, spin–orbit coupling mixes them, which can brighten a weak or forbidden transition, though not one that parity forbids, and can shrink the spread between polarisations. r²SCAN+rVV10 misplaces the f levels of Pa, so the transitions from or to them are unreliable.", "The remaining notes are on the crystal's structure and ground state.", "The magnetic order is undecided, since the lowest states are too close to rank with confidence.", "In r²SCAN+rVV10, a gap as narrow as this crystal's is often half the real one, or less."]}, "run_times": {"this_property": ["HSE06 single point with band energies, 2 runs (8 atoms, 45 k-points, bands at 9 k-points, spin-polarised): 7.0 to 9.1 min each on 16 vCPUs (Intel Xeon).", "PBEsol+U single point, 3 runs (8 atoms, 12 k-points, spin-polarised): 23 s to 2.0 min each on 4 vCPUs (Intel Xeon), summing to 3.1 min.", "PBEsol+U search for the lowest filling of the orbitals (8 atoms, 12 k-points, spin-polarised, light settings): 3.8 min on 4 vCPUs (Intel Xeon).", "r²SCAN+rVV10 single point with independent-particle optics, 2 runs (8 atoms, 392 k-points, spin-polarised): 2.7 min (1 k-point for the optics, 24 empty bands) and 21 min (57 empty bands, k·p interpolation between the k-points) on 16 vCPUs (Intel Xeon).", "Together these used 11 vCPU-hours."]}}